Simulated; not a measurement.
{"formula": "Sc4SeS5", "space_group": "C2/m", "property": "point defect", "of": {"defect": "N on S's site", "site": ["S", "4i", 0.3379, 0, 0.674]}, "method": {"name": "r²SCAN supercell at one k-point, searched from several starting structures in PBEsol, corrected for its size, and set against HSE06's band edges", "program": "VASP 6.6.1, with our DFT code for the band edges and the permittivity, and pydefect 0.10.1 for the correction", "known_error": "Twenty-four acceptors' levels were 0.26 eV from measured ones on average, and mostly too deep; formation energies were 0.5 eV off for Schottky and Frenkel pairs, nearly all in halides, and a like calculation of neutral oxygen vacancies was 0.8 eV off."}, "notes": ["Charges from +1 to −1 were calculated, in a supercell of 50 atoms whose images lie 9.8 Å apart. There, at one mean-value k-point, away from Γ, VASP relaxed twelve defect structures with PBEsol, and then, with r²SCAN, the best at each charge that the defect held. A relaxation stops, often at its first step in the second functional, once it is predicted to gain under 4 meV more in the first or 8 meV in the second, and that gain is counted. One that runs out of steps may have up to 50 meV left. The size correction (after Kumagai and Oba) uses a static permittivity of 14 to 21 by axis, from our DFT code's perturbation theory with r²SCAN. That functional gives this crystal a direct gap of only 0.44 eV, so the permittivity is a rough one, from a coarse k-mesh that avoids the points of high symmetry. Of three sites it is on the one that is lowest at a charge of −1, by 0.14 and 0.33 eV in PBEsol. Its other charges were started only there, and on another site its levels may differ.", "Only the nearest neighbours are listed, so longer bonds may be left out."], "caution": "Some of these results are doubtful; see the notes after them.", "values": {"host_band_gap_eV": 0.99, "stable_charges": [1, -1], "transition_levels": [{"charges": "+1/-1", "above_valence_band_eV": 0.56, "below_conduction_band_eV": 0.43}], "formation_energy_with_fermi_level_at_valence_band_top_eV": {"+1": 1.35, "-1": 2.48}, "formation_energy_with_fermi_level_in_mid_gap_eV": 1.85, "growth_for_these_energies": {"favours_the_defect": "most", "chemical_potentials_from_elements_at_0_K_eV": {"N": -1.03, "S": -1.44}, "in_equilibrium_with": ["the phases into which the crystal would decompose, in its place", "N₂ gas at 1000 K and 1 bar", "solid Sc₂S₃ from the Materials Project", "solid ScN from the Materials Project"]}}, "structure": {"cell": {"a": 16.132, "b": 3.732, "c": 7.65, "beta": 105.49}, "sites": [["Sc", "4i", 0.1809, 0, 0.1175], ["Sc", "4i", 0.495, 0, 0.7297], ["Se", "2a", 0, 0, 0], ["S", "2c", 0, 0, 0.5], ["S", "4i", 0.3386, 0, 0.1343], ["S", "4i", 0.3379, 0, 0.674]], "relaxed_in": "r²SCAN", "starting_structure": "a calculated one from the Alexandria database"}, "ground_state": {"method": "r²SCAN", "program": "our DFT code", "energy_above_hull_meV_per_atom": 95, "magnetic_order": "none"}, "notes_on_the_results": {"notes": ["Aligned by the mean electrostatic potential, HSE06's valence-band top lies 0.28 eV below r²SCAN's, and its conduction-band bottom 0.27 eV above r²SCAN's, whose gap is 0.45 eV with the supercell's settings. Unless it is said below, a deep level stays put while those edges move, so its depth changes by that edge's shift.", "The level (+1/−1) takes more than one electron at once (negative U), and there the charge 0 lies 0.41 eV higher by a hydrogen-like estimate.", "At a charge of −1, it has 3 Sc at 1.94 to 2.04 Å, where S had 3 Sc at 2.46 to 2.53 Å, and lies 0.6 Å off the site. At a charge of +1, it has 1 S at 1.79 Å and 3 Sc at 2.17 to 2.29 Å, where S had 3 Sc at 2.46 to 2.53 Å, and lies 1.2 Å off the site.", "These energies put the crystal 95 meV per atom above its competing phases of other formulas, so it is taken as level with them, which narrows the chemical potentials' range or fixes them.", "N₂ is taken as no richer than at 1000 K and 1 bar, and all else is at 0 K. No growth is in equilibrium with so unstable a crystal. Its own atoms' chemical potentials are on average 0.10 eV higher than those that are used, and one element's may be many times that, which would shift the formation energies, but not the levels.", "The remaining notes are on the crystal's structure and ground state.", "In r²SCAN, a gap as narrow as this crystal's is often half the real one, or less."]}, "run_times": {"this_property": ["Our DFT code, r²SCAN single point (10 atoms, 36 k-points): 7 s on 4 vCPUs (AMD EPYC).", "Our DFT code, HSE06 single point with band energies (10 atoms, 80 k-points, bands at 2 k-points): 2.3 min on 16 vCPUs (AMD EPYC).", "Our DFT code, r²SCAN single point with band energies (10 atoms, 96 k-points, bands at 4 k-points): 12 s on 4 vCPUs (AMD EPYC).", "Our DFT code, r²SCAN DFPT permittivity and Born charges with their ground state (10 atoms, 36 k-points): 82 s on 16 vCPUs (AMD EPYC).", "Our DFT code, r²SCAN DFPT Γ-point phonons with their ground state (10 atoms, 36 k-points): 5.0 min on 16 vCPUs (AMD EPYC).", "pydefect, finite-size charge corrections, 11 runs: 2 to 3 s each on 4 vCPUs (AMD EPYC), summing to 25 s.", "Its runs, timed or not, include those on the perfect crystal, and any on an element, but not those behind its hull of competing phases."]}}